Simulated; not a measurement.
{"formula": "Ag3Ga7", "space_group": "C2/m", "property": "orbital make-up of the electronic states", "method": {"name": "r²SCAN, with Löwdin's projections of the states", "program": "our DFT code", "known_error": "In our tests on 61 crystals, our DFT code and VASP agreed within 0.05 eV on a centre and 1 point on a share nine times in ten, but another choice of orbitals often changes a share by 10 to 60% of itself, and typically moves a centre by 0.1 eV, or by 0.3 for an early metal's d and 0.7 for a metal's p."}, "notes": ["Our DFT code projects the states on free atoms' orbitals, made orthogonal by Löwdin's method, and our own script averages over energy, so counts and shares are approximate.", "A shell's centre is the mean energy of the middle 80% of its filled states, over all its element's atoms, and its marks are the means around their 10% and 90% points. Its count includes its share of the bonds, so a formally empty shell has one too.", "Energies are from the Fermi level, and states are counted down to −12 eV, or −17 for Ga 4s and Ga 4p. A shell may have gaps between its marks, so its centre is a mean and needn't be a level. Weight in a distant band can pull a mark far out, and the centre too.", "Densities of states are of both spins, and are converged to about 5%, except beside narrow peaks and in dips. Those at the Fermi level are averaged over about 0.1 eV, so beside a steep edge they take in its tail.", "The rest of the states lies in shells that aren't named, such as most elements' outer s, or in no orbital, as between the atoms. Most metals' empty p shells aren't projected on, so their neighbours' counts and shares take in part of that weight."], "caution": "The crystal's structure or ground state is in some doubt; see the notes after the results.", "values": {"filled_shells": {"Ag 4d": {"electrons_per_atom": 9.7, "centre_eV": -5.36, "lower_mark_eV": -6.4, "upper_mark_eV": -4.1}, "Ga 4s": {"electrons_per_atom": 1.2, "centre_eV": -5.81, "lower_mark_eV": -10.0, "upper_mark_eV": -1.2}, "Ga 4p": {"electrons_per_atom": 2.0, "centre_eV": -4.15, "lower_mark_eV": -8.9, "upper_mark_eV": -0.7}}, "states_at_the_fermi_level_per_eV_per_atom": 0.31, "mean_states_per_eV_per_atom_in_ranges_from_the_fermi_level": {"−1.5 to 0 eV": 0.33, "−0.3 to 0 eV": 0.31, "0 to 0.3 eV": 0.31, "0 to 1.5 eV": 0.32}, "shares_at_the_fermi_level_percent": {"Ga 4p": 62, "Ga 4s": 23, "Ag 4d": 6, "the rest": 9}, "states_at_the_fermi_level_per_eV_per_atom_of_its_element": {"Ag 4d": 0.062, "Ga 4s": 0.1, "Ga 4p": 0.28}}, "structure": {"cell": {"a": 13.644, "b": 3.114, "c": 8.328, "beta": 98.09}, "sites": [["Ag", "2a", 0, 0, 0], ["Ag", "4i", 0.196, 0, 0.6042], ["Ga", "2c", 0, 0, 0.5], ["Ga", "4i", 0.2043, 0, 0.1064], ["Ga", "4i", 0.3945, 0, 0.6935], ["Ga", "4i", 0.4076, 0, 0.2053]], "relaxed_in": "r²SCAN", "starting_structure": "a calculated one from the Alexandria database"}, "ground_state": {"method": "r²SCAN", "program": "our DFT code", "energy_above_hull_meV_per_atom": 97, "magnetic_order": "none"}, "notes_on_the_results": {"notes": ["Within 1.5 eV of the Fermi level the density of states, per eV and atom and averaged over about 0.1 eV, is highest (0.37) at −1.35 eV. Within 1.5 eV of the Fermi level it is lowest (0.28) at +0.40 eV.", "The remaining notes are on the crystal's structure and ground state.", "The crystal's relaxation moved far from the starting structure."]}, "run_times": {"this_property": ["Our DFT code, r²SCAN single point with density of states (10 atoms, 720 k-points, 3,872-point k-mesh for the density of states): 63 s on 16 vCPUs (AMD EPYC)."]}}